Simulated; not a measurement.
{"material": "amorphous Ga₀.₉Si₀.₁O₁.₅₅ on monolayer MoTe₂", "family": "amorphous insulators on monolayer channels", "design": {"channel": "MoTe2", "host": "Ga", "guest": "Si", "share": 0.1, "nitrogen": 0}, "what": "one periodic stack of amorphous Ga₀.₉Si₀.₁O₁.₅₅ and monolayer MoTe₂, with two interfaces", "formula": "Ga60Mo12H8O108Si7Te24", "method": "A stack is periodic, with one perfect trigonal prismatic sheet of 12 formula units between the two faces of a film of the insulator. The film was melted and quenched alone by the learned potential PET-MAD, with every mass set to 25 u, and four hydrogens on each face, which extra anions balance (two H₂O in an oxide). Restraints kept it within 21 Å, the anions apart, and each hydrogen on an anion near its face. That potential, with D3's dispersion, laid the sheet on the film and set the stack's height. Then r²SCAN+rVV10 relaxed its atoms for up to about eight steps at Γ, and r²SCAN at one other k-point lined up the sheet and the film's middle by the potentials at their atoms. The insulator's edges are medians over 6 cells of the glass alone, which PET-MAD quenched and r²SCAN relaxed. They are from PBE0 with 1/ε∞ of exact exchange, in one snapshot of PET-MAD's zero-point and 300 K vibrations. The sheet is cut from the 2H crystal, as r²SCAN+rVV10 relaxes that. Its edges are the free sheet's in HSE06, each moved as spin–orbit coupling moves r²SCAN's. The code is our DFT code, but for the crystal, the spin–orbit shifts and the glass's ε∞, which are VASP's.", "check_against_measurements": {"summary": "This method failed its check, against 20 barriers for holes by photoemission on MoS₂ and WS₂ of one or more layers. A change of insulator was 1.31 eV off (root mean square), where 0.5 was allowed and predicting no change gives 1.28. The values were 1.0 eV off, and the worst, one each of TiO₂ and ZnO, 2.5 eV. Three changes of channel on silica were 0.95 eV off, against 0.57. Six conduction edges by internal photoemission were from 0.4 eV too low to 1.4 eV too high. These figures are from before hydrogen was tethered to the anions in the melt. The channel's gap, which the barrier for electrons subtracts, is unchecked, as are the density, the permittivity and the bonds.", "properties": {}}, "caveats": ["The barriers rest on the dipoles of the film's faces, which the potential and the assumed amount of hydrogen set, and the standard errors leave that out. The potential feels no long-range field, and nothing keeps a film unpolarised. So a stack's barriers are for the film's middle, between faces whose own can differ by 2 eV. An insulator that is grown on a sheet may meet it quite differently, and its screening of the sheet's gap isn't included.", "A stack has a gap if r²SCAN gives it over 0.3 eV at its one k-point. The others are averaged in, and the mean is unsound if they are the majority.", "By our own rule, a cell is partly crystallised if its cations' strongest Bragg peak is over half a perfect crystal's. Glassy ones have 0.15 to 0.4 of it, and some lie between.", "The hybrid's gaps of these glasses can miss those of real films by about 2 eV either way. Silica's is 9.9 eV against a measured 8.9 (Afanas'ev and Stesmans, 2000).", "The quick quench leaves defects in some films, such as molecules of water, or silicon with under four anions."], "this_stack": {"electron_barrier_ev": 0.587, "hole_barrier_ev": 3.204, "r2scan_gap_at_one_k_point_ev": 1.26}, "mean_of_all_stacks": {"electron_barrier_ev": -0.039, "hole_barrier_ev": 3.83, "percent_with_a_gap": 93.75}, "partly_crystallised": false, "strongest_bragg_peak_of_the_cations": 0.268, "closest_pair_across_without_hydrogen": {"atoms": "Te–O", "angstrom": 3.07}, "hydrogens_on_no_anion": 0, "oxygens_with_two_or_more_hydrogens": 0, "silicons_with_under_four_anions": 0, "quench_ps": 15.3, "structure_from_learned_potential": {"lattice_angstrom": [[12.271, 0.0, 0.0], [-6.135, 10.627, 0.0], [0.0, 0.0, 26.766]], "sites_fractional": [["Mo", 0.1498, 0.6631, 0.0605], ["Te", 0.8173, 0.3261, 0.9908], ["Te", 0.8151, 0.3263, 0.1232], ["Mo", 0.3159, 0.9931, 0.0595], ["Te", 0.986, 0.664, 0.9917], ["Te", 0.9809, 0.6594, 0.127], ["Mo", 0.1501, 0.1596, 0.0604], ["Te", 0.818, 0.8273, 0.9919], ["Te", 0.8148, 0.8257, 0.1272], ["Mo", 0.317, 0.4925, 0.0594], ["Te", 0.9839, 0.1585, 0.9925], ["Te", 0.9826, 0.1601, 0.1267], ["Mo", 0.4817, 0.8256, 0.0596], ["Te", 0.1515, 0.4987, 0.9941], ["Te", 0.1502, 0.4937, 0.1264], ["Mo", 0.4835, 0.325, 0.0582], ["Te", 0.1488, 0.9936, 0.9929], ["Te", 0.1501, 0.9928, 0.1277], ["Mo", 0.6504, 0.6607, 0.0585], ["Te", 0.3159, 0.3249, 0.9925], ["Te", 0.3191, 0.3264, 0.1266], ["Mo", 0.8163, 0.9925, 0.0595], ["Te", 0.4822, 0.6592, 0.992], ["Te", 0.4834, 0.6591, 0.126], ["Mo", 0.648, 0.1585, 0.0576], ["Te", 0.3157, 0.827, 0.9922], ["Te", 0.317, 0.8281, 0.1276], ["Mo", 0.8186, 0.4952, 0.0572], ["Te", 0.4806, 0.1574, 0.9908], ["Te", 0.4838, 0.1594, 0.1257], ["Mo", 0.9827, 0.8272, 0.0601], ["Te", 0.6496, 0.4933, 0.9909], ["Te", 0.6515, 0.4926, 0.1239], ["Mo", 0.9841, 0.3268, 0.0587], ["Te", 0.6491, 0.9907, 0.992], ["Te", 0.6488, 0.9937, 0.1261], ["O", 0.5639, 0.5255, 0.3321], ["O", 0.371, 0.7699, 0.3946], ["O", 0.9258, 0.3834, 0.2337], ["Si", 0.5037, 0.7954, 0.4187], ["O", 0.6025, 0.1707, 0.5718], ["O", 0.7651, 0.5268, 0.5226], ["O", 0.6892, 0.9122, 0.5956], ["O", 0.2009, 0.8188, 0.4422], ["O", 0.4038, 0.997, 0.2377], ["O", 0.6809, 0.8056, 0.3186], ["O", 0.9471, 0.046, 0.6674], ["O", 0.9094, 0.9822, 0.4099], ["Ga", 0.1382, 0.2473, 0.8573], ["Ga", 0.3082, 0.1143, 0.3768], ["Si", 0.5652, 0.7813, 0.2813], ["O", 0.0153, 0.7718, 0.3628], ["O", 0.6633, 0.1003, 0.7439], ["O", 0.7021, 0.0072, 0.5058], ["O", 0.9421, 0.216, 0.7366], ["Ga", 0.3586, 0.6201, 0.5147], ["O", 0.6139, 0.3395, 0.7552], ["O", 0.4882, 0.7147, 0.5653], ["O", 0.6213, 0.1463, 0.3226], ["O", 0.7505, 0.3131, 0.4995], ["Ga", 0.0618, 0.7592, 0.6408], ["Ga", 0.3568, 0.7745, 0.7911], ["Ga", 0.9321, 0.219, 0.3646], ["Si", 0.0295, 0.1466, 0.5496], ["Ga", 0.8662, 0.5091, 0.6434], ["O", 0.4761, 0.6996, 0.6587], ["O", 0.4039, 0.265, 0.3456], ["Si", 0.0974, 0.1014, 0.3148], ["O", 0.0206, 0.6222, 0.682], ["O", 0.9056, 0.6673, 0.6078], ["Ga", 0.2432, 0.821, 0.3765], ["O", 0.0445, 0.0639, 0.7523], ["O", 0.5203, 0.6839, 0.3992], ["Si", 0.9913, 0.4486, 0.2879], ["O", 0.0251, 0.5663, 0.4971], ["Ga", 0.613, 0.1376, 0.6362], ["Ga", 0.653, 0.3887, 0.2624], ["O", 0.218, 0.2629, 0.6996], ["Ga", 0.0985, 0.5774, 0.5609], ["O", 0.9838, 0.8308, 0.8689], ["O", 0.4361, 0.5125, 0.5265], ["Ga", 0.2586, 0.4798, 0.7756], ["O", 0.8958, 0.8026, 0.7508], ["O", 0.0728, 0.9519, 0.455], ["Ga", 0.7445, 0.3117, 0.3718], ["O", 0.949, 0.4584, 0.5948], ["O", 0.0633, 0.3454, 0.6474], ["O", 0.7434, 0.7571, 0.5247], ["O", 0.6348, 0.6904, 0.7321], ["O", 0.2307, 0.7585, 0.7481], ["O", 0.9465, 0.2186, 0.5551], ["Ga", 0.8245, 0.9188, 0.35], ["O", 0.3413, 0.1039, 0.4419], ["O", 0.2557, 0.7606, 0.3128], ["Ga", 0.1716, 0.6468, 0.4565], ["Si", 0.3483, 0.3908, 0.6826], ["Ga", 0.4794, 0.6796, 0.7255], ["Ga", 0.0726, 0.6142, 0.7448], ["Ga", 0.9739, 0.3335, 0.7942], ["O", 0.3833, 0.6386, 0.7904], ["O", 0.2037, 0.121, 0.275], ["O", 0.3487, 0.4388, 0.6254], ["Ga", 0.0512, 0.2098, 0.6809], ["O", 0.7506, 0.5405, 0.6979], ["O", 0.4299, 0.6642, 0.3009], ["O", 0.1169, 0.8492, 0.2528], ["O", 0.1806, 0.3793, 0.8971], ["Ga", 0.2235, 0.4036, 0.423], ["O", 0.5347, 0.2002, 0.6749], ["Ga", 0.7761, 0.6536, 0.5625], ["O", 0.1433, 0.2162, 0.5911], ["Ga", 0.845, 0.9443, 0.6147], ["O", 0.3449, 0.4029, 0.2657], ["O", 0.5074, 0.7878, 0.4792], ["Ga", 0.2946, 0.847, 0.5559], ["Ga", 0.4831, 0.1809, 0.7417], ["Ga", 0.7904, 0.4462, 0.759], ["O", 0.3121, 0.1173, 0.7514], ["O", 0.4882, 0.2568, 0.2514], ["O", 0.792, 0.2041, 0.4055], ["O", 0.6967, 0.4031, 0.3277], ["O", 0.2583, 0.4791, 0.3595], ["O", 0.6839, 0.2691, 0.2298], ["Ga", 0.5607, 0.3895, 0.3706], ["O", 0.826, 0.3257, 0.7897], ["O", 0.2318, 0.3293, 0.7988], ["O", 0.8553, 0.4787, 0.4086], ["O", 0.3231, 0.3409, 0.4396], ["Ga", 0.4636, 0.4206, 0.478], ["O", 0.6428, 0.6029, 0.6143], ["Ga", 0.7512, 0.7874, 0.7806], ["O", 0.6358, 0.5169, 0.2368], ["O", 0.5405, 0.0678, 0.471], ["O", 0.4222, 0.0004, 0.7438], ["O", 0.6985, 0.4003, 0.6158], ["O", 0.4606, 0.9129, 0.5753], ["Si", 0.5392, 0.9786, 0.7253], ["Ga", 0.9177, 0.2968, 0.6057], ["Ga", 0.9153, 0.0784, 0.7823], ["O", 0.5041, 0.8441, 0.7493], ["Ga", 0.5244, 0.8366, 0.6195], ["Ga", 0.6886, 0.0753, 0.4457], ["O", 0.4686, 0.3798, 0.6905], ["O", 0.8328, 0.717, 0.2664], ["Ga", 0.9508, 0.8448, 0.4136], ["O", 0.7718, 0.9395, 0.7947], ["O", 0.7967, 0.7541, 0.3853], ["O", 0.2951, 0.9759, 0.3443], ["O", 0.9375, 0.5963, 0.7848], ["O", 0.0605, 0.2603, 0.4095], ["Ga", 0.7201, 0.6664, 0.6774], ["Ga", 0.6503, 0.8339, 0.5268], ["O", 0.5891, 0.4953, 0.427], ["O", 0.0735, 0.2219, 0.3089], ["Ga", 0.855, 0.4735, 0.4792], ["Ga", 0.1434, 0.9595, 0.8578], ["Ga", 0.9544, 0.7531, 0.8075], ["Ga", 0.9811, 0.9268, 0.7025], ["Ga", 0.21, 0.1779, 0.7695], ["O", 0.3494, 0.5003, 0.7178], ["O", 0.8378, 0.3951, 0.6995], ["Ga", 0.3571, 0.2595, 0.2792], ["O", 0.1302, 0.6217, 0.388], ["O", 0.366, 0.8412, 0.8512], ["O", 0.5927, 0.2737, 0.4056], ["O", 0.2797, 0.9918, 0.8944], ["Ga", 0.6655, 0.3509, 0.5478], ["Ga", 0.5103, 0.1995, 0.4631], ["O", 0.821, 0.0669, 0.3324], ["O", 0.1655, 0.7343, 0.5981], ["Ga", 0.5787, 0.0372, 0.5344], ["O", 0.514, 0.312, 0.5101], ["O", 0.9467, 0.9981, 0.5616], ["Ga", 0.9888, 0.8062, 0.2938], ["O", 0.978, 0.2072, 0.8322], ["Ga", 0.1875, 0.3791, 0.5965], ["Ga", 0.2189, 0.9597, 0.4755], ["O", 0.249, 0.5419, 0.4595], ["Ga", 0.9754, 0.5995, 0.3675], ["O", 0.1676, 0.121, 0.8417], ["O", 0.137, 0.4844, 0.2805], ["O", 0.5694, 0.9143, 0.2783], ["O", 0.9668, 0.5624, 0.3006], ["Ga", 0.2711, 0.8986, 0.2766], ["Ga", 0.2948, 0.6429, 0.3405], ["O", 0.7833, 0.1902, 0.6474], ["O", 0.2104, 0.515, 0.5633], ["O", 0.2726, 0.9734, 0.5379], ["O", 0.613, 0.9397, 0.3981], ["Ga", 0.4889, 0.577, 0.5934], ["Ga", 0.8018, 0.2356, 0.7171], ["O", 0.1518, 0.1071, 0.3722], ["Ga", 0.2364, 0.9283, 0.7411], ["O", 0.0956, 0.1732, 0.4962], ["O", 0.1195, 0.8982, 0.6849], ["O", 0.8455, 0.8211, 0.6563], ["Ga", 0.6134, 0.3798, 0.6771], ["O", 0.7597, 0.6795, 0.8273], ["O", 0.5804, 0.7022, 0.2354], ["O", 0.2663, 0.7121, 0.5167], ["Ga", 0.2051, 0.3889, 0.3014], ["Ga", 0.0625, 0.1111, 0.4345], ["O", 0.1087, 0.486, 0.7729], ["Ga", 0.6517, 0.0176, 0.3312], ["O", 0.1334, 0.8821, 0.795], ["Ga", 0.508, 0.5513, 0.2719], ["O", 0.5426, 0.9717, 0.6645], ["O", 0.9735, 0.9593, 0.3093], ["Ga", 0.5356, 0.1304, 0.2637], ["Ga", 0.6306, 0.6354, 0.3861], ["O", 0.9142, 0.3434, 0.3318], ["H", 0.7704, 0.2851, 0.2327], ["H", 0.7836, 0.7557, 0.2758], ["H", 0.7168, 0.5981, 0.2447], ["H", 0.9863, 0.3848, 0.2103], ["H", 0.3135, 0.9414, 0.8806], ["H", 0.4248, 0.8318, 0.8721], ["H", 0.7782, 0.7153, 0.8606], ["H", 0.1065, 0.3689, 0.9139]]}, "structure_after_r2scan": {"lattice_angstrom": [[12.271, 0.0, 0.0], [-6.135, 10.627, 0.0], [0.0, 0.0, 26.766]], "sites_fractional": [["Mo", 0.1123, 0.6676, 0.0502], ["Te", 0.7792, 0.3236, 0.9798], ["Te", 0.7809, 0.3253, 0.1159], ["Mo", 0.2884, 0.9915, 0.0498], ["Te", 0.9476, 0.6588, 0.98], ["Te", 0.9438, 0.6568, 0.1186], ["Mo", 0.1125, 0.1638, 0.0492], ["Te", 0.78, 0.8237, 0.9801], ["Te", 0.7786, 0.8235, 0.1178], ["Mo", 0.2881, 0.49, 0.0488], ["Te", 0.9474, 0.1563, 0.9799], ["Te", 0.9457, 0.1567, 0.1176], ["Mo", 0.4374, 0.8153, 0.0501], ["Te", 0.1131, 0.4934, 0.9869], ["Te", 0.1125, 0.4901, 0.1128], ["Mo", 0.4388, 0.3153, 0.0483], ["Te", 0.1138, 0.9901, 0.9856], ["Te", 0.1124, 0.9899, 0.1141], ["Mo", 0.6125, 0.6652, 0.0487], ["Te", 0.2781, 0.3214, 0.98], ["Te", 0.2805, 0.323, 0.1174], ["Mo", 0.787, 0.9902, 0.0488], ["Te", 0.4456, 0.6581, 0.9805], ["Te", 0.446, 0.6558, 0.118], ["Mo", 0.6128, 0.1644, 0.049], ["Te", 0.2792, 0.8247, 0.9816], ["Te", 0.2797, 0.825, 0.1194], ["Mo", 0.7885, 0.492, 0.0481], ["Te", 0.4466, 0.1559, 0.9802], ["Te", 0.4479, 0.1588, 0.1182], ["Mo", 0.9379, 0.8156, 0.0492], ["Te", 0.613, 0.4909, 0.984], ["Te", 0.6128, 0.4901, 0.1121], ["Mo", 0.9384, 0.3148, 0.0483], ["Te", 0.6114, 0.989, 0.985], ["Te", 0.6131, 0.9906, 0.114], ["O", 0.5727, 0.5244, 0.3319], ["O", 0.376, 0.7663, 0.3974], ["O", 0.9357, 0.3806, 0.2348], ["Si", 0.5092, 0.7926, 0.4212], ["O", 0.6143, 0.1724, 0.5759], ["O", 0.7738, 0.5273, 0.5256], ["O", 0.6949, 0.9126, 0.5986], ["O", 0.206, 0.816, 0.444], ["O", 0.4134, 0.9933, 0.2404], ["O", 0.6843, 0.7986, 0.3213], ["O", 0.9583, 0.0498, 0.6694], ["O", 0.9168, 0.9799, 0.4104], ["Ga", 0.1458, 0.2597, 0.8609], ["Ga", 0.3168, 0.1143, 0.3785], ["Si", 0.5679, 0.7753, 0.2837], ["O", 0.0222, 0.7693, 0.3641], ["O", 0.6718, 0.1055, 0.7472], ["O", 0.708, 0.0055, 0.5084], ["O", 0.9537, 0.2193, 0.7415], ["Ga", 0.3645, 0.6187, 0.5171], ["O", 0.624, 0.342, 0.7595], ["O", 0.4934, 0.7128, 0.5687], ["O", 0.6296, 0.1441, 0.3253], ["O", 0.7567, 0.3133, 0.5016], ["Ga", 0.0692, 0.7605, 0.6432], ["Ga", 0.3647, 0.7782, 0.7939], ["Ga", 0.9379, 0.2164, 0.3656], ["Si", 0.0355, 0.1469, 0.5512], ["Ga", 0.8737, 0.51, 0.6469], ["O", 0.4791, 0.703, 0.6628], ["O", 0.4096, 0.2657, 0.3478], ["Si", 0.1057, 0.0992, 0.3161], ["O", 0.0295, 0.624, 0.6841], ["O", 0.9119, 0.668, 0.6111], ["Ga", 0.2529, 0.8205, 0.3787], ["O", 0.0527, 0.0663, 0.7548], ["O", 0.5272, 0.6817, 0.402], ["Si", 0.999, 0.4463, 0.2888], ["O", 0.0311, 0.565, 0.4993], ["Ga", 0.6258, 0.1438, 0.6409], ["Ga", 0.6638, 0.3854, 0.2625], ["O", 0.2267, 0.264, 0.7021], ["Ga", 0.1037, 0.5758, 0.5633], ["O", 0.9916, 0.833, 0.8707], ["O", 0.4434, 0.5114, 0.5282], ["Ga", 0.2646, 0.4817, 0.7813], ["O", 0.9025, 0.8038, 0.7525], ["O", 0.0795, 0.9504, 0.4565], ["Ga", 0.7484, 0.3059, 0.3718], ["O", 0.9562, 0.4582, 0.5984], ["O", 0.0727, 0.3438, 0.6503], ["O", 0.7475, 0.7557, 0.5289], ["O", 0.6401, 0.6907, 0.7342], ["O", 0.2376, 0.7617, 0.7512], ["O", 0.9525, 0.2186, 0.5588], ["Ga", 0.8307, 0.9149, 0.3506], ["O", 0.3498, 0.1031, 0.4438], ["O", 0.2608, 0.7589, 0.3152], ["Ga", 0.1778, 0.644, 0.4582], ["Si", 0.3556, 0.3936, 0.6865], ["Ga", 0.484, 0.6798, 0.7291], ["Ga", 0.0812, 0.614, 0.7468], ["Ga", 0.9898, 0.3409, 0.8045], ["O", 0.3897, 0.6416, 0.7937], ["O", 0.2129, 0.117, 0.2772], ["O", 0.3562, 0.4408, 0.6288], ["Ga", 0.0586, 0.212, 0.6878], ["O", 0.7587, 0.5433, 0.7002], ["O", 0.4329, 0.6616, 0.3036], ["O", 0.1259, 0.8493, 0.2549], ["O", 0.1577, 0.4173, 0.8663], ["Ga", 0.2289, 0.401, 0.4249], ["O", 0.5438, 0.2043, 0.6787], ["Ga", 0.783, 0.6533, 0.5657], ["O", 0.1549, 0.2182, 0.5898], ["Ga", 0.8522, 0.9472, 0.6174], ["O", 0.3538, 0.4, 0.267], ["O", 0.5133, 0.7847, 0.4819], ["Ga", 0.3015, 0.8457, 0.5575], ["Ga", 0.4916, 0.1848, 0.7456], ["Ga", 0.8001, 0.4476, 0.7635], ["O", 0.3206, 0.121, 0.7545], ["O", 0.4979, 0.2537, 0.255], ["O", 0.7985, 0.2018, 0.4073], ["O", 0.7047, 0.4009, 0.3285], ["O", 0.266, 0.4757, 0.3618], ["O", 0.6918, 0.2632, 0.2314], ["Ga", 0.5689, 0.3888, 0.3709], ["O", 0.8409, 0.3303, 0.794], ["O", 0.2431, 0.3303, 0.8014], ["O", 0.8613, 0.477, 0.4102], ["O", 0.3266, 0.3369, 0.443], ["Ga", 0.4705, 0.4196, 0.4792], ["O", 0.6485, 0.6023, 0.6171], ["Ga", 0.7574, 0.7866, 0.7825], ["O", 0.6458, 0.5119, 0.2354], ["O", 0.5494, 0.0692, 0.4746], ["O", 0.4309, 0.0041, 0.7466], ["O", 0.706, 0.4011, 0.6188], ["O", 0.4668, 0.9125, 0.5778], ["Si", 0.5485, 0.9827, 0.7286], ["Ga", 0.927, 0.2973, 0.6099], ["Ga", 0.9225, 0.0788, 0.7861], ["O", 0.5116, 0.8477, 0.7525], ["Ga", 0.5302, 0.8374, 0.6228], ["Ga", 0.6951, 0.0742, 0.4481], ["O", 0.4789, 0.3869, 0.6942], ["O", 0.8391, 0.7122, 0.2691], ["Ga", 0.9606, 0.8447, 0.4133], ["O", 0.7774, 0.9389, 0.7944], ["O", 0.8038, 0.7518, 0.3875], ["O", 0.3047, 0.9758, 0.3469], ["O", 0.9465, 0.5992, 0.7868], ["O", 0.0664, 0.2584, 0.4102], ["Ga", 0.7268, 0.6679, 0.6799], ["Ga", 0.6543, 0.8324, 0.53], ["O", 0.5934, 0.4935, 0.4273], ["O", 0.0825, 0.2201, 0.3101], ["Ga", 0.8611, 0.4728, 0.4804], ["Ga", 0.1495, 0.9652, 0.8606], ["Ga", 0.9633, 0.7559, 0.8093], ["Ga", 0.9892, 0.9291, 0.7048], ["Ga", 0.2169, 0.1774, 0.7751], ["O", 0.3548, 0.5014, 0.722], ["O", 0.8448, 0.3974, 0.7034], ["Ga", 0.3653, 0.2565, 0.2807], ["O", 0.1356, 0.6166, 0.3901], ["O", 0.3705, 0.8426, 0.8541], ["O", 0.5993, 0.2723, 0.4068], ["O", 0.3014, 0.0121, 0.8865], ["Ga", 0.6736, 0.3517, 0.5505], ["Ga", 0.5191, 0.2002, 0.4648], ["O", 0.8268, 0.0634, 0.3343], ["O", 0.1702, 0.7343, 0.5992], ["Ga", 0.5877, 0.0387, 0.5381], ["O", 0.5229, 0.313, 0.5119], ["O", 0.9528, 0.9986, 0.5641], ["Ga", 0.9962, 0.8038, 0.2946], ["O", 0.9805, 0.2003, 0.8364], ["Ga", 0.1955, 0.3783, 0.5992], ["Ga", 0.2259, 0.9588, 0.4766], ["O", 0.2545, 0.5389, 0.4621], ["Ga", 0.9822, 0.5967, 0.3688], ["O", 0.169, 0.1265, 0.8469], ["O", 0.1468, 0.4858, 0.2846], ["O", 0.5767, 0.9108, 0.281], ["O", 0.9747, 0.5602, 0.3021], ["Ga", 0.2795, 0.8978, 0.2786], ["Ga", 0.2959, 0.6374, 0.3417], ["O", 0.7947, 0.1943, 0.6526], ["O", 0.2161, 0.5142, 0.5662], ["O", 0.2793, 0.9717, 0.5391], ["O", 0.6179, 0.9377, 0.401], ["Ga", 0.4952, 0.574, 0.5947], ["Ga", 0.8159, 0.2411, 0.7234], ["O", 0.159, 0.1049, 0.3738], ["Ga", 0.2443, 0.9313, 0.7438], ["O", 0.0942, 0.1706, 0.4966], ["O", 0.1267, 0.8995, 0.6871], ["O", 0.851, 0.823, 0.6588], ["Ga", 0.6216, 0.3833, 0.6805], ["O", 0.7674, 0.6785, 0.8285], ["O", 0.5837, 0.6979, 0.237], ["O", 0.2736, 0.7113, 0.5183], ["Ga", 0.215, 0.3874, 0.303], ["Ga", 0.0684, 0.1088, 0.4352], ["O", 0.1145, 0.4858, 0.7718], ["Ga", 0.6576, 0.0137, 0.3337], ["O", 0.1383, 0.8892, 0.7963], ["Ga", 0.519, 0.5461, 0.2703], ["O", 0.5532, 0.9762, 0.6677], ["O", 0.9811, 0.9573, 0.3108], ["Ga", 0.5454, 0.1276, 0.2651], ["Ga", 0.6372, 0.6351, 0.3856], ["O", 0.9191, 0.339, 0.3319], ["H", 0.7793, 0.2809, 0.2319], ["H", 0.7882, 0.7495, 0.2777], ["H", 0.726, 0.5933, 0.243], ["H", 0.9909, 0.4107, 0.2062], ["H", 0.3279, 0.9521, 0.8771], ["H", 0.4126, 0.8179, 0.8782], ["H", 0.7776, 0.7066, 0.8629], ["H", 0.148, 0.4488, 0.8985]]}, "definitions": "The barrier for holes is the channel's valence edge less the insulator's, and that for electrons is the insulator's conduction edge less the channel's. By our own rule, the glass's valence edge passes over one filled level for every 20 anions, which in oxides usually puts it 0.2 to 0.7 eV under the highest, and with nitrogen can put it further. Its conduction edge passes over up to as many empty levels that are spread over fewer than ten atoms.", "run_times": ["r²SCAN and HSE06 on the channel in our DFT code, 2 runs (3 to 12 atoms): 17 to 235 s each on 16 vCPUs (AMD EPYC, Intel Xeon).", "melt, quench and vibrations of the glass with PET-MAD, 6 runs (125 atoms): 2,671 to 3,158 s each on 4 vCPUs (AMD EPYC).", "r²SCAN relaxation of the glass in our DFT code, 6 runs (125 atoms): 157 to 601 s each on 16 vCPUs (AMD EPYC, Intel Xeon).", "levels of the glass in our DFT code, once with HSE06 and twice with dielectric-dependent PBE0, 6 runs (125 atoms): 372 to 672 s each on 16 vCPUs (AMD EPYC).", "melt and quench of the film with PET-MAD, 16 runs (183 atoms): 2,686 to 5,617 s each on 4 vCPUs (AMD EPYC).", "relaxation of the sheet on the film with PET-MAD and D3, 16 runs (219 atoms): 542 to 863 s each on 4 vCPUs (AMD EPYC).", "r²SCAN+rVV10 relaxation of the stack in our DFT code, 16 runs (219 atoms): 113 to 386 s each on 16 vCPUs (AMD EPYC, Intel Xeon)."]}